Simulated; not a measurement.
{"formula": "Ca2NiPtO6", "space_group": "C2/m", "property": "magnetic ordering temperature, exchange couplings and magnons", "method": {"name": "r²SCAN linear response, with a classical Monte Carlo", "program": "The DFT code and UppASD 6.0.2"}, "notes": ["These values belong to the calculated collinear order, which may well not be the real one, and another order would have others.", "The spins are turned slightly, with all the electrons free to relax, and the energy is mapped on E = −Σ J e·e over pairs of unit vectors, so a positive J favours parallel spins.", "The response leaves out the U with which the crystal was relaxed.", "The model leaves out anisotropy, which can hold a collinear order against a small gain.", "The Curie–Weiss temperature is much rougher than an ordering temperature, and can have the wrong sign where couplings compete.", "A coupling's neighbours are the number of such pairs that an atom of its first site has, on average.", "An element's sites are numbered as they come in the structure.", "The values leave out spin–orbit coupling.", "The remaining notes are on the crystal's structure and ground state.", "The magnetic orders were compared without spin–orbit coupling, which is strong on Pt, and can change which is lowest.", "r²SCAN+U can choose the wrong magnetic order, or give one to a crystal that really has none."], "caution": "Some of these results are doubtful; see the notes after them.", "structure": {"cell": {"a": 9.423, "b": 5.394, "c": 5.513, "beta": 125.31}, "sites": [["Ca", "4i", 0.2505, 0, 0.7349], ["Ni", "2a", 0, 0, 0], ["Pt", "2d", 0, 0.5, 0.5], ["O", "4i", 0.257, 0, 0.1548], ["O", "8j", 0.059, 0.2506, 0.3142]], "relaxed_in": "r²SCAN+U (U = 2.4 eV on Ni)", "starting_structure": "a calculated one from the Alexandria database"}, "values": {"curie_temperature_K": null, "mean_field_temperature_K": null, "curie_weiss_temperature_K": -108, "model_keeps_the_order": false, "magnon_bandwidth_meV": null, "mean_spins_with_what_they_induce_μB": {"Ni": 1.3, "Pt": 1.28}, "chief_couplings": [{"pair": "Ni–Pt", "distance_Å": 3.85, "neighbours": 4, "spins": "opposed", "J_meV": -6.24}, {"pair": "Ni–Pt", "distance_Å": 3.85, "neighbours": 2, "spins": "opposed", "J_meV": -1.66}, {"pair": "Pt–Pt", "distance_Å": 5.39, "neighbours": 2, "spins": "parallel", "J_meV": 7.75}, {"pair": "Pt–Pt", "distance_Å": 5.46, "neighbours": 4, "spins": "parallel", "J_meV": 2.77}, {"pair": "Ni–Ni", "distance_Å": 5.43, "neighbours": 4, "spins": "parallel", "J_meV": -2.11}, {"pair": "Ni–Ni", "distance_Å": 5.46, "neighbours": 4, "spins": "parallel", "J_meV": -1.45}, {"pair": "Ni–Ni", "distance_Å": 7.69, "neighbours": 2, "spins": "parallel", "J_meV": -2.67}, {"pair": "Ni–Ni", "distance_Å": 7.71, "neighbours": 4, "spins": "parallel", "J_meV": -3.22}]}, "ground_state": {"method": "r²SCAN+U", "program": "dft", "energy_above_hull_meV_per_atom": 91, "magnetic_order": "ferrimagnetic"}, "notes_on_the_results": {"notes": ["An oxide or a halide without a gap is often a false metal, whose couplings can be far from the real crystal's.", "In this calculation it is a metal. The moments on O1 (0.14 μB) and O2 (0.13 μB) count as induced, and not as spins. Induced moments are by Hirshfeld's partitioning.", "All of one atom's couplings add up to: Ni +4.56, Pt +61.9 meV. In such a sum each counts as positive where it favours this order. The model fades them out between 12 and 24 Å, and each sum is of the faded ones, though the chief couplings are given whole. In the model, parallel spins lie 30 meV per spin above this order, with the structure held.", "Cooled in UppASD, the model ends in a spiral or canted state, 1.5 meV per spin below this order. That gain is 8.3% of the cooled state's energy. In that state the Ni–Pt pairs at 3.85 Å that are opposed in this order have a mean cosine of −0.64, and the Ni–Ni pairs at 7.71 Å that are parallel in this order have a mean cosine of −0.17.", "In a classical Monte Carlo (UppASD) the cooled state orders at 121 K, against 172 K in mean field. Since that state isn't the collinear order that was calculated, neither of its temperatures is given as a value. Couplings from small turns may not hold so far from the calculated order, so they suggest only that turning some spins would lower it.", "The response is on a k-mesh of 729 points, with a smearing of 0.1 eV.", "A metal's distant couplings converge slowly. In our test on 142 metals of up to 16 atoms, by the force theorem, a k-mesh 1.5 times as fine, with the couplings faded out by 36 Å, changed the mean-field temperature by a median 1%. It changed those stiffnesses and magnon speeds that we would give as values by a median 3%, and one in ten by over 14%, and it reversed the order's stability against small turns in 9 of the metals.", "The remaining notes are on the crystal's structure and ground state.", "Another structure of this formula, one from Alexandria in space group P2_1/c, lies 32 meV per atom below the crystal.", "The crystal comes out as a metal with its U, which suits insulators: a U favours moments, and an order of charges or orbitals that would open a gap can be missed.", "Spin–orbit coupling takes the ground state's density of states at the Fermi level from 0.44 to 0.31 per eV per atom."]}, "run_times": {"this_property": ["r²SCAN single point (10 atoms, 5×5×5 k-mesh, spin-polarised, light settings): 24 s on 4 vCPUs (AMD EPYC).", "r²SCAN single point with exchange couplings (10 atoms, 9×9×9 k-mesh, spin-polarised): 9.7 min on 8 vCPUs (Intel Xeon).", "UppASD, classical Heisenberg Monte Carlo temperature scan with the model's ground state (2 spins and 1,016 couplings per cell, supercells of some thousands of spins): 6.9 min on 2 vCPUs (AMD EPYC).", "Together these used 93 vCPU-minutes."]}}